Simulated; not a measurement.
{"property": "how strain changes a point defect's energies", "host": "rock-salt TaC", "formula": "TaC", "defect": "Re on a site of Ta", "symbol": "Re_Ta", "method": "Plane-wave PAW DFT, in a supercell of 128 sites with 6×6×6 k-points, Methfessel–Paxton smearing of 0.2 eV and the defect's own symmetry, at 0 K and without vibrations, dispersion or spin–orbit coupling. It started on that site and was rattled and relaxed, and no other site was searched. PBEsol relaxed the atoms to 0.005 eV/Å without strain, and to 0.01 at each strain of the series. r²SCAN and RPBE each moved the atoms again, without strain. Each method has its own lattice and elastic constants, and its cutoff's middle is 390 eV in PBEsol, 450 eV in r²SCAN and 390 eV in RPBE. Each relaxed cell was searched for lower electronic states of that symmetry. A strained one starts from the unstrained structure and magnetic order, so another form may come lower under strain. Dipoles come from the stress less the perfect supercell's, averaged over the defect's own symmetry.", "known_error": "On about 4×4×4 k-points the main method (PBEsol, or RPBE in Fe, Co and Ni) missed 63 measured volumes of solutes and vacancies in elemental metals by just over 25% of their mean size on average, with every clear sign right, which narrowly fails a mark that was set beforehand. It was worst in iron and for both vacancies that were checked, whose contractions came out about twice the measured ones. No compound was checked. The series' departures from straight lines depend on the k-mesh, and are unsure.", "definitions": "Strain and stress are positive in tension. The conventional cell's a lies along x and its b in the plane of x and y, and tensors are listed as xx, yy, zz, yz, xz and xy. The elastic dipole is minus the formation energy's slope in the strain, with the atoms' chemical potentials fixed. The relaxation volume is that energy's slope in the pressure, where 1 Å³ is 6.24 meV/GPa. It's the crystal's change of volume at a fixed number of sites. An atom's listed neighbours are only its nearest, and may leave out bonds that are over about a tenth longer. Under biaxial strain the crystal is a film on the named plane with a free face, and under uniaxial stress a bar along the named direction with free sides, both by linear elasticity.", "notes": [], "host_crystal": {"space_group": "Fm-3m", "a_b_c_Å": {"PBEsol": [4.439, 4.439, 4.439], "r²SCAN": [4.462, 4.462, 4.462], "RPBE": [4.495, 4.495, 4.495]}, "volume_per_atom_Å3": {"PBEsol": 10.93, "r²SCAN": 11.1, "RPBE": 11.36}, "bulk_modulus_GPa": {"PBEsol": 341, "r²SCAN": 336, "RPBE": 310}, "elastic_constants_in_PBEsol_GPa": {"C11": 774, "C12": 125, "C44": 185}}, "structure_in_PBEsol": {"point_group_within_0.04_Å": "m-3m", "in_words": "One Re has 6 C at 2.21 Å, and lies on a site of Ta, which in the perfect crystal has 6 neighbours at a mean 2.22 Å.", "nearest_atoms_Å": ["Re 0.00 0.00 0.00", "C 2.21 0.00 0.00", "C 0.00 0.00 -2.21", "C 0.00 0.00 2.21", "C 0.00 -2.21 0.00", "C 0.00 2.21 0.00", "C -2.21 0.00 0.00"]}, "Bader_charges_and_volumes_in_PBEsol": "Re +1.08 e and 12.9 Å³; the perfect host's C -1.86 e and 10.9 Å³; the perfect host's Ta +1.86 e and 10.9 Å³", "elastic_dipole_eV": {"PBEsol": [-4.3, -4.3, -4.3, 0.0, 0.0, 0.0], "r²SCAN": [-4.0, -4.0, -4.0, 0.0, 0.0, 0.0], "RPBE": [-4.0, -4.0, -4.0, 0.0, 0.0, 0.0]}, "relaxation_volume_Å3": {"PBEsol": -2.0, "r²SCAN": -1.9, "RPBE": -2.0}, "slopes_of_the_formation_energy": {"meV_per_%_of_biaxial_strain": {"(0 0 1)": {"PBEsol": 73, "r²SCAN": 66, "RPBE": 65}}, "meV_per_%_of_strain_under_uniaxial_stress": {"[1 0 0]": {"PBEsol": 31, "r²SCAN": 28, "RPBE": 28}}}, "agreement_of_the_methods": "Each of the defect's volumes and slopes has 3 methods. Of the 3 that aren't close to zero, they agree on every sign, and their range is a median 11% of the largest size.", "series_in_PBEsol": {"hydrostatic_pressure": {"volume_change_%": [-1.5, 0.0, 1.5], "pressure_GPa": [5.29, 0.0, -4.95], "defect": {"change_in_formation_energy_meV": [-66, 0, 64], "mean_distance_from_Re_to_its_6_nearest_C_Å": [2.203, 2.215, 2.226]}}, "biaxial_strain_on_(0 0 1)": {"strain_%": [-2.0, -1.0, 0.0, 1.0, 2.0], "stress_GPa": [-19.39, -9.12, 0.0, 8.07, 15.18], "volume_change_per_unit_strain": 1.68, "defect": {"change_in_formation_energy_meV": [-171, -78, 0, 69, 125], "mean_distance_from_Re_to_its_6_nearest_C_Å": [2.19, 2.202, 2.215, 2.228, 2.241]}}, "uniaxial_stress_along_[1 0 0]": {"strain_%": [-1.0, 0.0, 1.0], "stress_GPa": [-7.78, 0.0, 7.0], "volume_change_per_unit_strain": 0.72, "defect": {"change_in_formation_energy_meV": [-33, 0, 28], "mean_distance_from_Re_to_its_6_nearest_C_Å": [2.21, 2.215, 2.221]}}}, "run_times": ["PBEsol relaxation, in the DFT code (128 atoms): 78 s on 32 vCPUs (AMD EPYC).", "PBEsol relaxation and search for lower states of the perfect supercell, in the DFT code (128 atoms): 142 s on 32 vCPUs (Intel Xeon).", "PBEsol relaxation and search for lower states, in the DFT code, in which at least one calculation stopped for want of memory (128 atoms): 1,062 s on 32 vCPUs (Intel Xeon).", "PBEsol relaxation and search for lower states, in the DFT code (128 atoms): 1,481 s on 32 vCPUs (AMD EPYC).", "PBEsol relaxations and searches for lower states under strain of the perfect supercell, in the DFT code, 3 runs (128 atoms): 517 to 1,836 s each on 32 vCPUs (AMD EPYC, Intel Xeon).", "PBEsol relaxations and searches for lower states under strain, in the DFT code, in which at least one calculation stopped for want of memory, 3 runs (128 atoms): 547 to 780 s each on 32 vCPUs (AMD EPYC 9755).", "PBEsol relaxations and searches for lower states under strain, in the DFT code, 3 runs (128 atoms): 2,810 to 7,489 s each on 32 vCPUs (AMD EPYC, Intel Xeon).", "r²SCAN relaxation and search for lower states of the perfect supercell, in the DFT code (128 atoms): 193 s on 32 vCPUs (AMD EPYC).", "r²SCAN relaxation and search for lower states, in the DFT code (128 atoms): 1,159 s on 32 vCPUs (AMD EPYC 9755).", "RPBE relaxation and search for lower states of the perfect supercell, in the DFT code (128 atoms): 167 s on 32 vCPUs (Intel Xeon).", "RPBE relaxation and search for lower states, in the DFT code (128 atoms): 486 s on 32 vCPUs (AMD EPYC 9755)."]}